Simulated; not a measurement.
{"formula": "FeNiP", "space_group": "P-62m", "property": "relaxed structure and formation energy", "method": {"name": "r²SCAN", "program": "dft", "known_error": "On magnetic metals in our tests, it missed measured formation enthalpies by 0.08 eV per atom and volumes by 2% on average. Its competing phases and elements may have used any of our builds. Put on one zero, their energies agreed within 0.13 meV per atom in nine of ten, but about one magnetic run in fifty ended in another state."}, "notes": ["A learned potential took the relaxation's first steps, and DFT finished it. No distortion of lower symmetry was looked for, except any that an order of spins or orbitals brings, so the crystal may be unstable against one.", "The hull is built from a list of measured and predicted phases of these elements, in the same method. Most of those were relaxed by a learned potential and then loosely by DFT, which in a few left the potential's cell as it was.", "In our tests the cohesive energies of 22 transition metals missed by 0.4 eV per atom on average, and a compound carries its elements' errors in proportion.", "The states at the Fermi level are averaged over about 0.1 eV.", "A label such as P1 counts that element's sites, in the structure's order.", "The formation energy is relative to ferromagnetic bcc Fe, ferromagnetic fcc Ni and black P (measured enthalpies usually start from red P or else from white P, which lies higher).", "A real form can lie above another if it is made at high pressure or temperature. DFT can also misrank two forms, as r²SCAN puts rutile above anatase, and hcp Co above bcc.", "r²SCAN puts the magnetic metals Cr, Fe and Co too low in energy beside many of their compounds, so one that has been made can seem unstable, most of all where that element is among its competing phases. In our tests, the formation energies of CoSb, Co₂P, Zr₂Co, HfCo₂, FeGe, FeSi and Cr₃Si lay about 0.1 to 0.2 eV per atom above measured ones, but those of Pt's alloys with Cr or Fe (CrPt₃, FePt, FePt₃ and Fe₃Pt) lay about as far below.", "r²SCAN can give a metal moments that are too large, or that the real one lacks, and can choose the wrong order."], "caution": "Some of these results are doubtful; see the notes after them.", "structure": {"cell": {"a": 5.809, "c": 3.464}, "sites": [["Fe", "3f", 0.4056, 0, 0], ["Ni", "3g", 0.7452, 0, 0.5], ["P", "1a", 0, 0, 0], ["P", "2d", "1/3", "2/3", 0.5]], "relaxed_in": "r²SCAN", "before_relaxation": {"source": "a calculated one from the Materials Project", "space_group": "P-62m", "cell": {"a": 5.766, "c": 3.418}, "sites": [["Fe", "3f", 0.4014, 0, 0], ["Ni", "3g", 0.7429, 0, 0.5], ["P", "1a", 0, 0, 0], ["P", "2d", "1/3", "2/3", 0.5]]}}, "values": {"formation_energy_eV_per_atom": -0.424, "energy_above_hull_meV_per_atom": 12, "cohesive_energy_eV_per_atom": 4.66, "band_gap_eV": 0.0, "states_at_fermi_level_per_eV_per_atom": 0.42, "unenhanced_sommerfeld_coefficient_mJ_per_K2_per_mol_of_atoms": 1.0, "density_g_per_cm3": 7.16, "volume_Å3_per_atom": 11.25, "magnetic_order": "antiferromagnetic", "kind_of_order_is_decided_in_this_method": true, "net_moment_μB_per_formula_unit": 0.0, "dimensions_of_bonding": 3, "is_polar": false, "nearest_neighbours_Å": {"Ni–P": 2.2, "Fe–P": 2.36}, "neighbours": {"Fe": "5 P (1 at 2.36 and 4 at 2.47 Å) and 6 Ni (2 at 2.63 and 4 at 2.69 Å)", "Ni": "4 P (2 at 2.20 and 2 at 2.28 Å), 2 Ni at 2.56 Å and 6 Fe (2 at 2.63 and 4 at 2.69 Å) [NiP₄ tetrahedron, angles 99 to 115°]", "P1": "6 Ni at 2.28 Å and 3 Fe at 2.36 Å [PNi₆Fe₃ tricapped trigonal prism]", "P2": "3 Ni at 2.20 Å and 6 Fe at 2.47 Å [PNi₃Fe₆ tricapped trigonal prism]"}, "shortest_distances_of_other_pairs_Å": {"Fe–Fe": 3.06}, "lowest_mixture_of_other_formulas": [{"formula": "Ni2P", "space_group": "Fm-3m", "share_of_atoms": 0.5, "formation_energy_eV_per_atom": -0.524, "structure_is_from": "Alexandria"}, {"formula": "Fe3P", "space_group": "I-4", "share_of_atoms": 0.333, "formation_energy_eV_per_atom": -0.264, "structure_is_from": "the Materials Project"}, {"formula": "FeP", "space_group": "Pnma", "share_of_atoms": 0.167, "formation_energy_eV_per_atom": -0.45, "structure_is_from": "the Materials Project"}], "energy_above_that_mixture_meV_per_atom": 1}, "notes_on_the_results": {"notes": ["Through its 5 P, Fe shares edges with 6 Fe and 6 Ni, and corners with 10 Fe (Fe–P–Fe 120 to 138°) and 6 Ni. Through its 4 P, Ni shares edges with 6 Fe and 2 Ni, and corners with 6 Fe and 10 Ni (Ni–P–Ni 99 to 142°).", "The crystal lies 12 meV per atom above another structure of this formula, one built by analogy with a form of FeCoP, in space group Pnma. That structure has a formation energy of −0.436 eV per atom and 11.1 Å³ per atom, and is listed with 12 atoms in its primitive cell. On its own mesh of k-points, that structure's gap is zero in r²SCAN (a full calculation may find another magnetic order, and a gap that differs by about 1 eV).", "The Ni₂P in the mixture lies 33 meV per atom below a measured form, which is in space group P-62m (COD 1537576).", "The relaxed crystal is itself among the listed phases, one from the Materials Project, and the Materials Project or the COD lists a sample in its space group.", "In its magnetic order, a distortion strains the crystal by up to 0.4% and shifts atoms by up to 0.02 Å, which is averaged out in the structure that is given."]}, "run_times": {"relaxation_and_ground_state": ["r²SCAN single point, 20 runs: from 5 s (9 atoms, 112 k-points, spin-polarised) to 6.4 min (18 atoms, 288 k-points, spin-polarised, light settings) on 4 vCPUs, summing to 22 min.", "r²SCAN single point, 2 runs (18 atoms, spin-polarised, light settings): 15 s (294 k-points) and 18 s (288 k-points) on 16 vCPUs (AMD EPYC).", "r²SCAN single point, 2 runs (18 atoms, spin-polarised): 4 s (288 k-points, light settings) and 4 s (750 k-points) on one H100 GPU.", "r²SCAN relaxation (9 atoms, 539 k-points, spin-polarised, 8 steps): 45 s on 4 vCPUs (Intel Xeon 6975P-C).", "r²SCAN relaxation, 2 runs (spin-polarised): 4 s (9 atoms, 539 k-points, 6 steps) and 5 s (18 atoms, 210 k-points, 5 steps) on one H100 GPU.", "r²SCAN relaxation (18 atoms, 240 k-points, spin-polarised, 7 steps): 38 s on 16 vCPUs (AMD EPYC).", "r²SCAN single point with band energies (18 atoms, 750 k-points, bands at 219 k-points, spin-polarised): 6 s on one H100 GPU.", "Together these used 1.9 vCPU-hours and 24 s of an H100."]}}